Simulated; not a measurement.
{"formula": "BaGa(BO3)F2", "space_group": "P6_3/m", "property": "infrared spectrum", "method": {"name": "r²SCAN, from the harmonic vibrations at Γ and the Born charges", "program": "dft", "known_error": "In our tests of r²SCAN on 200 measured infrared and Raman lines of 41 crystals, half of the frequencies were within 1.6% and nine in ten within 7%, soft ones worst, but no intensity was compared with a measurement."}, "notes": ["By symmetry, the optical modes are 3Ag + 2E1g + 5E2g, seen in Raman spectra alone; 4Au + 5E1u, seen in infrared spectra alone; and 4Bg + 4Bu + 3E2u, seen in neither.", "The lines are at their harmonic, transverse frequencies. Stability away from Γ wasn't calculated. Intensities are areas, averaged over directions and for a mole of the formula as it's written. A relative one has the largest as 100, and is null where symmetry forbids the line. Brackets give the direction of the field that is absorbed. Only the main shares of the kinetic energy are given. A line with no motion named may still stretch bonds.", "The remaining notes are on the crystal's structure and ground state.", "The gap in r²SCAN is typically 20 to 30% too narrow, by our tests."], "values": {"infrared_active_lines": 9, "strongest_line_cm-1": 1280, "its_intensity_km_per_mol": 2556, "total_intensity_km_per_mol": 4426, "highest_polar_longitudinal_frequency_cm-1": 1370, "lines": [{"frequency_cm-1": 76, "symmetry": "E2u", "relative_intensity": null, "raman_active": false, "kinetic_energy": "Ba 93%"}, {"frequency_cm-1": 101, "symmetry": "E2g", "relative_intensity": null, "raman_active": true, "kinetic_energy": "Ga 52%, O 34%"}, {"frequency_cm-1": 111, "symmetry": "E1u (⊥ c)", "relative_intensity": 7, "raman_active": false, "kinetic_energy": "Ba 55%, Ga 20%"}, {"frequency_cm-1": 119, "symmetry": "Au (∥ c)", "relative_intensity": 5, "raman_active": false, "kinetic_energy": "Ba 54%, O 17%"}, {"frequency_cm-1": 119, "symmetry": "Bg", "relative_intensity": null, "raman_active": false, "kinetic_energy": "Ga 53%, F 21%, O 20%"}, {"frequency_cm-1": 125, "symmetry": "Bu", "relative_intensity": null, "raman_active": false, "kinetic_energy": "Ba 97%"}, {"frequency_cm-1": 130, "symmetry": "E2u", "relative_intensity": null, "raman_active": false, "kinetic_energy": "F 68%, O 25%"}, {"frequency_cm-1": 165, "symmetry": "E1g", "relative_intensity": null, "raman_active": true, "kinetic_energy": "F 59%, O 41%"}, {"frequency_cm-1": 204, "symmetry": "E1u (⊥ c)", "relative_intensity": 8, "raman_active": false, "kinetic_energy": "F 78%"}, {"frequency_cm-1": 247, "symmetry": "E2g", "relative_intensity": null, "raman_active": true, "kinetic_energy": "F 92%"}, {"frequency_cm-1": 267, "symmetry": "Au (∥ c)", "relative_intensity": 9, "raman_active": false, "kinetic_energy": "Ga 51%, O 38%"}, {"frequency_cm-1": 296, "symmetry": "E2u", "relative_intensity": null, "raman_active": false, "kinetic_energy": "O 74%, F 26%", "motion": "turns BO₃ groups"}, {"frequency_cm-1": 313, "symmetry": "Bg", "relative_intensity": null, "raman_active": false, "kinetic_energy": "O 50%, B 23%, Ga 22%", "motion": "shifts BO₃ groups"}, {"frequency_cm-1": 321, "symmetry": "E1g", "relative_intensity": null, "raman_active": true, "kinetic_energy": "O 59%, F 41%", "motion": "turns BO₃ groups"}, {"frequency_cm-1": 348, "symmetry": "Ag", "relative_intensity": null, "raman_active": true, "kinetic_energy": "F 81%, O 19%", "motion": "stretches Ga–F"}, {"frequency_cm-1": 377, "symmetry": "Bu", "relative_intensity": null, "raman_active": false, "kinetic_energy": "F 65%, O 32%", "motion": "stretches Ga–F"}, {"frequency_cm-1": 383, "symmetry": "E1u (⊥ c)", "relative_intensity": 22, "raman_active": false, "kinetic_energy": "O 48%, Ga 42%"}, {"frequency_cm-1": 385, "symmetry": "E2g", "relative_intensity": null, "raman_active": true, "kinetic_energy": "O 47%, Ga 42%"}, {"frequency_cm-1": 396, "symmetry": "Au (∥ c)", "relative_intensity": 8, "raman_active": false, "kinetic_energy": "F 75%", "motion": "stretches Ga–F"}, {"frequency_cm-1": 419, "symmetry": "Bg", "relative_intensity": null, "raman_active": false, "kinetic_energy": "F 74%, Ga 24%", "motion": "stretches Ga–F"}, {"frequency_cm-1": 480, "symmetry": "Ag", "relative_intensity": null, "raman_active": true, "kinetic_energy": "O 82%, F 18%", "motion": "turns BO₃ groups"}, {"frequency_cm-1": 486, "symmetry": "Bu", "relative_intensity": null, "raman_active": false, "kinetic_energy": "O 68%, F 32%", "motion": "turns BO₃ groups"}, {"frequency_cm-1": 687, "symmetry": "Au (∥ c)", "relative_intensity": 6, "raman_active": false, "kinetic_energy": "B 77%, O 22%", "motion": "bends BO₃ groups"}, {"frequency_cm-1": 713, "symmetry": "E1u (⊥ c)", "relative_intensity": 7, "raman_active": false, "kinetic_energy": "O 88%", "motion": "bends BO₃ groups"}, {"frequency_cm-1": 714, "symmetry": "E2g", "relative_intensity": null, "raman_active": true, "kinetic_energy": "O 88%", "motion": "bends BO₃ groups"}, {"frequency_cm-1": 716, "symmetry": "Bg", "relative_intensity": null, "raman_active": false, "kinetic_energy": "B 70%, O 27%", "motion": "bends BO₃ groups"}, {"frequency_cm-1": 966, "symmetry": "Ag", "relative_intensity": null, "raman_active": true, "kinetic_energy": "O 100%", "motion": "stretches B–O symmetrically"}, {"frequency_cm-1": 967, "symmetry": "Bu", "relative_intensity": null, "raman_active": false, "kinetic_energy": "O 100%", "motion": "stretches B–O symmetrically"}, {"frequency_cm-1": 1280, "symmetry": "E1u (⊥ c)", "relative_intensity": 100, "raman_active": false, "kinetic_energy": "B 74%, O 26%", "motion": "stretches B–O antisymmetrically"}, {"frequency_cm-1": 1282, "symmetry": "E2g", "relative_intensity": null, "raman_active": true, "kinetic_energy": "B 74%, O 26%", "motion": "stretches B–O antisymmetrically"}]}, "structure": {"cell": {"a": 4.894, "c": 9.579}, "sites": [["Ba", "2b", 0, 0, 0], ["Ga", "2c", "1/3", "2/3", 0.25], ["B", "2d", "2/3", "1/3", 0.25], ["O", "6h", 0.3753, 0.0652, 0.25], ["F", "4f", "1/3", "2/3", 0.0457]], "relaxed_in": "r²SCAN", "starting_structure": "a measured one from the Crystallography Open Database"}, "ground_state": {"method": "r²SCAN", "program": "dft", "energy_above_hull_meV_per_atom": 0, "magnetic_order": "none"}, "notes_on_the_results": {"notes": ["The Born charges, as means over directions and each element's atoms, are 2.72 for Ba, 2.97 for Ga, 2.15 for B, −1.76 for O and −1.28 for F."]}, "run_times": {"this_property": ["r²SCAN DFPT Γ-point phonons, permittivity and Born charges with their ground state (16 atoms, 75 k-points, 75-point k-mesh for the density and further k-points of its own for the field's response): 20 s on 16 vCPUs (AMD EPYC)."]}}